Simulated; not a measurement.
{"formula": "YPdSb", "space_group": "F-43m", "property": "point defect", "of": {"defect": "interstitial H"}, "method": {"name": "DD-RSH-CAM supercell at one k-point, with the atoms held where r²SCAN left them after a search in PBEsol, and corrected for its size", "program": "VASP 6.6.1, with our DFT code for the band gap and the permittivities, and pydefect 0.10.1 for the correction", "known_error": "Hydrogen's levels were 0.13 eV from measured ones on average in eight semiconductors."}, "notes": ["Charges from +1 to −1 were calculated, in a supercell of 48 atoms whose images lie 11.4 Å apart. There, at one mean-value k-point, away from Γ, VASP relaxed eleven defect structures with PBEsol, and then, with r²SCAN, the best at each charge that the defect held. A relaxation stops, often at its first step in the second functional, once it is predicted to gain under 4 meV more in the first or 8 meV in the second, and that gain is counted. One that runs out of steps may have up to 50 meV left. The size correction (after Kumagai and Oba) uses a static permittivity of 18.0.", "This method can miss carriers that trap themselves on low-spin Co in its oxides, so it may miss one on Pd here, and a shallow level may in truth be deep.", "Only its likeliest places were calculated, so a lower one may have been missed. Only the nearest neighbours are listed, so longer bonds may be left out.", "A shallow level's depth isn't the hybrid's own, since the model takes its mass and permittivity from the study in r²SCAN."], "caution": "The crystal's structure or ground state is in some doubt; see the notes after the results.", "values": {"host_band_gap_eV": 0.28, "stable_charges": [0, -1], "transition_levels": [{"charges": "0/-1", "above_valence_band_eV": 0.01, "below_conduction_band_eV": 0.27, "kind": "shallow acceptor"}]}, "structure": {"cell": {"a": 6.575}, "sites": [["Y", "4a", 0, 0, 0], ["Pd", "4c", 0.25, 0.25, 0.25], ["Sb", "4b", 0.5, 0.5, 0.5]], "relaxed_in": "r²SCAN", "starting_structure": "a calculated one from the Materials Project"}, "ground_state": {"method": "r²SCAN", "program": "our DFT code", "energy_above_hull_meV_per_atom": 0, "magnetic_order": "none"}, "notes_on_the_results": {"notes": ["VASP then ran DD-RSH-CAM on three of the defect's structures and on the perfect cell, with the atoms held. Those are the states that were stable in r²SCAN or might become so, and the hybrid hasn't tested any other charge. The valence-band top is the perfect cell's highest level, moved by r²SCAN's step from its k-point to the true top, and the gap of 0.3 eV is DD-RSH-CAM's by our DFT code. These values leave out spin–orbit coupling, which narrows the ground state's gap by 0.08 eV. DD-RSH-CAM's share of exact exchange falls from 100% at short range to 6% at long range, which is the inverse of the crystal's electronic permittivity, and is half way between at 0.4 Å. Where a band edge is made of d levels whose shell isn't full, DD-RSH-CAM's gap can be far too wide: by 1 to 3 eV in the monoxides from MnO to NiO (Liu et al., 2020, J. Phys.: Condens. Matter 32, 015502). In our tests it is 0.7 eV too wide in TiO₂, whose shell is empty, and in LiCoO₂, whose cobalt has no moment, it is 6.5 eV where HSE06 gives 4.2.", "As the Fermi level rises through the gap, the defect's charge goes from 0 to −1. (0/−1) is shallow: no deeper state of its hole was found, and a hydrogen-like model with a calculated band mass of 0.33 free-electron masses binds it by roughly 0.014 eV. No positive state was found to be stable in the gap (though the crossing (+1/−1) lies only 0.10 eV inside the valence band).", "Counting from the valence-band top, the study from r²SCAN's energies, in HSE06's gap of 0.4 eV, has (0/−1) shallow, about 0.014 eV from the valence-band top by a hydrogen-like model.", "At a charge of −1, it has 4 Y at 2.62 to 2.69 Å and 4 Sb at 2.91 to 2.95 Å.", "In DD-RSH-CAM some of the charge is in a band at a charge of 0, so that state is left out.", "These further numbers aren't settled. A state at a charge of 0 isn't counted, since some of the charge is in a band. If it is counted, then by DD-RSH-CAM's own states, at +1, 0 and −1, (0/−1) lies 0.37 eV inside the valence band. The energy of so spread an electron depends on the cell. At its one k-point, the perfect crystal's lowest empty level lies 0.14 eV above the conduction-band bottom, and the electron gains up to 0.12 eV by exchange with itself.", "The remaining notes are on the crystal's structure and ground state.", "Without spin–orbit coupling, a narrow gap in r²SCAN of a compound of Sb, Te, Hg or Tl can be too wide as well as too narrow."]}, "run_times": {"this_property": ["Our DFT code, r²SCAN DFPT permittivity and Born charges with their ground state (3 atoms, 7×7×7 k-mesh, further k-points of its own for the field's response): 23 s on 4 vCPUs (Intel Xeon 6975P-C).", "Our DFT code, RPA@r²SCAN dielectric matrix at one q-point with its ground state (3 atoms, 2×2×2 k-mesh, 638 empty bands, 150 eV screening cutoff): 6 s on 4 vCPUs (AMD EPYC).", "Our DFT code, DD-RSH-CAM single point (3 atoms, 6×6×6 k-mesh): 10 s on 16 vCPUs (AMD EPYC).", "Our DFT code, DD-RSH-CAM's screened stand-in single point with band energies (3 atoms, 6×6×6 k-mesh, bands at 1 k-point): 12 s on 16 vCPUs (AMD EPYC).", "Our DFT code, r²SCAN single point (3 atoms, 5×5×5 k-mesh): 2 s on 4 vCPUs (AMD EPYC 9R45).", "Our DFT code, HSE06 single point with band energies (3 atoms, 6×6×6 k-mesh, bands at 1 k-point): 12 s on 16 vCPUs (AMD EPYC).", "Our DFT code, r²SCAN single point with band energies (3 atoms, 7×7×7 k-mesh, bands at 4 k-points): 3 s on 4 vCPUs (AMD EPYC).", "Our DFT code, r²SCAN DFPT Γ-point phonons, permittivity and Born charges with their ground state (3 atoms, 7×7×7 k-mesh, further k-points of its own for the field's response): 26 s on 4 vCPUs (AMD EPYC).", "pydefect, finite-size charge corrections, 13 runs: 2 to 4 s each on 4 vCPUs, summing to 35 s.", "Its runs, timed or not, include those on the perfect crystal, and the semilocal search for the defect's structures."]}}